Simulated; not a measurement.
{"material": "amorphous SiO₂/largely crystalline HfO₂ with an oxide layer of 75% Ti and 25% Tc", "family": "dipole layers between amorphous silica and largely crystalline hafnia", "design": {"dopant": "Tc", "codopant": "Ti", "share": 75}, "added_cations_1e14_per_cm2": {"Tc": 1.81, "Ti": 5.44}, "method": "Learned potentials made this structure. NEP89 quenched the two films, and PET-MAD relaxed them, and then, with every mass set to 25 u, melted the middle of the stack at 5000 K, held it at 3200 K for 4.5 ps, cooled it to 1400 K in 9 ps and then to 100 K, and relaxed it. r²SCAN at 500 eV (PAW, Γ point, dipole correction) then relaxed it for up to 12 steps, towards 0.12 eV/Å. Atoms tagged 0 stayed where the potentials put them, and those tagged 2 moved as one body. The undoped stacks' and crystalline oxides' values were calculated beforehand in the DFT code, with the same PAW files. A threshold shift is the vacuum step of a blank, which is the same stack with a layer of HfO₂, less this stack's. In trials with Tc alone, no chain of bonds joined the silica to the hafnia in 8 of 11 cells. The shift of such a cell is that of two separate faces with the oxide between them, and not of a bonded gate stack.", "check_against_measurements": "This method missed its check: for six elements, differences between mean shifts were 0.32 V off, where 0.25 was allowed and predicting no change gives 0.44. That supports a large change's direction, and not its size. The other quantities are unchecked. No measured shift was compared for Tc. Measured with Ti alone, in other stacks: about +0.25 V for 1 nm of its oxide (Maeng et al., Applied Physics Letters 96, 082905, 2010).", "limits": "There is no silicon channel, gate metal or fixed charge, and the layer was put at the interface by hand. The potentials have no explicit long-range electrostatics. PET-MAD's energies favour large dipoles more than r²SCAN's do, so it probably exaggerates differences between layers. The slab's free faces can set its gap. The melt's height is fixed by an assumed volume for each oxide, which the added thickness mostly repeats.", "note": "This is one small glass. Its step scatters from glass to glass by 0.6 to 1.2 V, depending on the layer, so only the mean of many is a prediction. A state's shares are as the DFT code divides it among the atoms, and another division would give other shares.", "zero_of_the_shifts": "The blank only adds HfO₂ to HfO₂, which should shift nothing, yet its vacuum step lies 0.26 ± 0.05 V from that of the stack with no layer, for an unknown cause. So the zero of these shifts is unsure by about that much, and those from the blank were mostly more negative than the measured ones.", "threshold_shift_of_all_cells_V": {"mean": -0.349, "standard_error": 0.079, "cells": 114, "mean_from_the_stack_with_no_layer": -0.101}, "r2SCAN": {"vacuum_step_hafnia_less_silica_eV": -0.566, "slab_gap_eV": 1.107, "highest_filled_state_shares": {"Si": 0.0, "O": 0.96, "Hf": 0.04, "Ti": 0.0, "Tc": 0.0}, "lowest_empty_state_shares": {"Si": 0.0, "O": 0.45, "Hf": 0.02, "Ti": 0.03, "Tc": 0.49}, "threshold_shift_V": -1.351, "largest_force_left_eV_per_angstrom": 0.095, "dopants": {"Tc": {"effective_coordination_number": 4.75, "oxygen_bond_angstrom": 1.814, "share_of_its_oxygens_on_Si": 0.0, "share_of_its_oxygens_on_Hf": 0.73}, "Ti": {"effective_coordination_number": 4.41, "oxygen_bond_angstrom": 1.879, "share_of_its_oxygens_on_Si": 0.1, "share_of_its_oxygens_on_Hf": 0.65}}, "Si_O_Si_bridges": 47, "oxygens_on_one_Si": 2, "O_O_bonds": 0}, "structure_from_the_learned_potentials": {"cell_angstrom": [10.5, 10.5, 30.0], "elements": "Si Si O O Si O Si O O O O O Si O O O Si O O O O Si O O Si O O O O O Si O O O O O O Si O O Si O O O Si O O O O O O Si O Si O O O Si O Si Si O Si Si Si Si Si O Si O Si O O O O Hf O Hf O O Hf O O Hf Hf Hf O Hf Hf O Hf O O O O O O O O Hf Hf O O O Hf Hf O Hf O O O O O Hf O O Hf Hf O O O Hf O O O O O Hf O O O Hf Hf O O O O Hf Hf Hf O O O O O O O O O O Ti O Ti O O Ti O O Ti O Tc Ti O O O O O Tc O Ti O", "tags": "111011001010100101001111001110011000111011100111001000000111101000000110222122221111121121111222212122212212221121122211112111211122212211212121111111111111111111111111111", "positions_angstrom": [[9.872, 7.555, 11.697], [9.954, 4.67, 11.382], [0.369, 8.597, 12.425], [8.092, 8.083, 7.847], [0.211, 2.877, 9.151], [8.452, 7.732, 12.506], [3.524, 4.917, 7.873], [3.116, 3.634, 6.928], [2.022, 9.536, 10.713], [4.098, 6.416, 5.381], [4.206, 3.189, 11.486], [0.769, 2.7, 5.952], [1.926, 9.12, 12.325], [2.774, 8.664, 6.351], [2.64, 6.227, 7.514], [7.69, 1.398, 9.76], [5.498, 5.743, 6.013], [0.224, 4.287, 9.989], [1.29, 6.825, 5.425], [4.812, 10.078, 5.945], [4.293, 8.379, 10.31], [4.458, 4.59, 10.684], [9.544, 7.69, 10.098], [4.012, 0.481, 10.919], [6.309, 0.128, 6.139], [5.06, 5.32, 7.52], [5.648, 8.022, 12.546], [4.286, 5.917, 11.563], [3.424, 4.608, 9.441], [6.863, 2.955, 7.582], [2.055, 2.389, 6.908], [5.216, 2.066, 9.375], [2.941, 7.852, 12.511], [10.346, 6.828, 7.766], [1.585, 2.335, 8.466], [8.13, 5.674, 8.86], [8.795, 3.31, 15.087], [7.54, 0.765, 11.259], [6.215, 1.508, 11.853], [6.619, 6.899, 5.957], [10.228, 1.866, 11.858], [10.267, 1.803, 10.242], [6.872, 7.023, 10.594], [3.594, 10.123, 8.38], [2.75, 7.057, 6.12], [8.338, 4.81, 11.255], [5.997, 4.575, 10.153], [7.274, 9.664, 11.196], [6.418, 1.572, 5.38], [9.166, 7.465, 5.525], [8.833, 1.088, 12.186], [3.431, 10.082, 6.774], [10.021, 4.987, 6.015], [7.791, 7.989, 6.24], [2.642, 0.963, 6.41], [6.151, 4.342, 5.406], [6.517, 0.387, 7.724], [4.302, 7.529, 11.729], [1.578, 3.828, 20.99], [3.466, 9.76, 9.985], [4.894, 1.815, 10.953], [9.66, 3.036, 7.935], [7.292, 5.501, 10.231], [9.029, 7.041, 8.686], [10.364, 6.546, 6.155], [6.956, 3.012, 5.949], [6.589, 1.735, 8.61], [8.534, 3.008, 5.553], [9.867, 3.431, 6.36], [2.522, 2.859, 18.639], [7.061, 8.156, 11.752], [7.341, 9.453, 5.686], [5.901, 7.355, 24.614], [8.294, 9.104, 22.607], [3.094, 0.354, 24.562], [10.078, 7.334, 15.496], [5.572, 2.105, 22.803], [9.71, 0.351, 23.092], [5.901, 0.355, 24.614], [3.044, 9.106, 22.605], [0.466, 3.803, 14.968], [4.145, 7.414, 17.187], [1.085, 5.542, 18.922], [2.528, 9.159, 20.511], [2.545, 2.17, 20.597], [7.045, 9.104, 24.192], [9.44, 7.656, 20.874], [2.75, 8.764, 17.069], [4.459, 7.355, 23.087], [1.509, 7.328, 20.744], [0.022, 7.314, 19.201], [6.916, 3.067, 20.297], [6.414, 8.611, 19.893], [5.572, 5.604, 22.802], [3.043, 2.106, 22.605], [0.652, 0.351, 24.618], [3.043, 5.608, 22.605], [7.055, 7.392, 17.751], [8.342, 3.856, 24.566], [5.022, 7.199, 18.959], [1.797, 5.602, 24.192], [5.901, 3.856, 24.616], [0.322, 9.103, 22.804], [10.421, 3.391, 17.052], [7.046, 5.604, 24.193], [1.796, 2.102, 24.192], [4.209, 3.653, 20.804], [7.046, 2.104, 24.193], [0.651, 3.853, 24.62], [3.092, 3.854, 24.56], [7.065, 0.546, 20.524], [4.122, 7.214, 20.837], [8.293, 2.106, 22.608], [4.996, 3.814, 18.93], [9.387, 0.531, 20.947], [3.093, 7.355, 24.563], [9.709, 7.352, 23.093], [4.46, 3.856, 23.088], [3.581, 10.464, 16.593], [9.484, 3.381, 20.879], [1.283, 8.156, 15.853], [2.538, 5.565, 20.58], [0.321, 5.603, 22.806], [8.73, 1.982, 18.749], [5.052, 1.733, 18.64], [8.822, 5.577, 19.195], [0.321, 2.103, 22.807], [5.023, 1.32, 16.626], [8.958, 0.554, 16.62], [1.622, 0.398, 20.485], [0.653, 7.352, 24.617], [1.798, 9.101, 24.191], [9.709, 3.852, 23.093], [5.462, 4.302, 14.527], [8.342, 7.355, 24.567], [8.342, 0.353, 24.565], [4.156, 0.364, 20.97], [5.463, 10.448, 19.503], [4.461, 0.356, 23.089], [8.231, 9.258, 20.518], [5.571, 9.105, 22.802], [6.21, 5.469, 18.885], [8.293, 5.607, 22.607], [2.273, 3.487, 13.917], [7.387, 3.914, 17.463], [6.339, 10.259, 17.452], [0.807, 1.686, 15.053], [1.419, 8.675, 18.64], [9.689, 6.691, 17.31], [3.948, 1.898, 14.867], [2.12, 1.41, 13.966], [3.921, 9.14, 19.019], [8.048, 9.495, 17.109], [7.756, 5.672, 15.923], [2.366, 10.095, 13.525], [1.459, 4.076, 17.852], [4.583, 3.425, 16.853], [10.429, 5.645, 14.588], [8.736, 2.282, 16.723], [6.852, 2.105, 15.993], [7.836, 5.798, 17.816], [3.787, 3.706, 15.114], [1.126, 1.372, 12.38], [2.14, 4.436, 16.197], [9.035, 9.017, 18.646], [8.5, 8.606, 15.65], [10.155, 3.44, 12.442], [8.368, 2.146, 20.432], [0.03, 6.082, 11.88], [7.011, 3.969, 15.478], [3.732, 5.424, 18.928]]}, "structure_after_r2SCAN": {"cell_angstrom": [10.5, 10.5, 30.0], "elements": "Si Si O O Si O Si O O O O O Si O O O Si O O O O Si O O Si O O O O O Si O O O O O O Si O O Si O O O Si O O O O O O Si O Si O O O Si O Si Si O Si Si Si Si Si O Si O Si O O O O Hf O Hf O O Hf O O Hf Hf Hf O Hf Hf O Hf O O O O O O O O Hf Hf O O O Hf Hf O Hf O O O O O Hf O O Hf Hf O O O Hf O O O O O Hf O O O Hf Hf O O O O Hf Hf Hf O O O O O O O O O O Ti O Ti O O Ti O O Ti O Tc Ti O O O O O Tc O Ti O", "tags": "111011001010100101001111001110011000111011100111001000000111101000000110222122221111121121111222212122212212221121122211112111211122212211212121111111111111111111111111111", "positions_angstrom": [[9.813, 7.453, 11.711], [9.887, 4.574, 11.407], [0.297, 8.532, 12.342], [8.092, 8.083, 7.847], [0.2, 2.844, 9.146], [8.4, 7.631, 12.573], [3.524, 4.917, 7.873], [3.116, 3.634, 6.928], [1.996, 9.458, 10.662], [4.098, 6.416, 5.381], [4.183, 3.155, 11.466], [0.769, 2.7, 5.952], [1.848, 9.013, 12.257], [2.774, 8.664, 6.351], [2.64, 6.227, 7.514], [7.654, 1.348, 9.772], [5.498, 5.743, 6.013], [0.205, 4.219, 10.037], [1.29, 6.825, 5.425], [4.812, 10.078, 5.945], [4.298, 8.353, 10.305], [4.446, 4.55, 10.665], [9.493, 7.634, 10.126], [3.954, 0.451, 10.908], [6.309, 0.128, 6.139], [5.06, 5.32, 7.52], [5.594, 7.963, 12.572], [4.297, 5.87, 11.556], [3.401, 4.601, 9.435], [6.863, 2.955, 7.582], [2.055, 2.389, 6.908], [5.202, 2.036, 9.368], [2.877, 7.76, 12.444], [10.346, 6.828, 7.766], [1.585, 2.335, 8.466], [8.13, 5.674, 8.86], [8.235, 2.977, 15.006], [7.472, 0.677, 11.249], [6.16, 1.434, 11.845], [6.619, 6.899, 5.957], [10.144, 1.739, 11.778], [10.19, 1.734, 10.167], [6.842, 6.966, 10.624], [3.594, 10.123, 8.38], [2.75, 7.057, 6.12], [8.283, 4.748, 11.242], [5.974, 4.535, 10.106], [7.221, 9.574, 11.202], [6.418, 1.572, 5.38], [9.166, 7.465, 5.525], [8.783, 0.947, 12.155], [3.431, 10.082, 6.774], [10.021, 4.987, 6.015], [7.791, 7.989, 6.24], [2.642, 0.963, 6.41], [6.151, 4.342, 5.406], [6.517, 0.387, 7.724], [4.272, 7.479, 11.71], [0.582, 3.477, 20.775], [3.448, 9.722, 9.97], [4.851, 1.773, 10.937], [9.66, 3.036, 7.935], [7.267, 5.462, 10.206], [9.029, 7.041, 8.686], [10.364, 6.546, 6.155], [6.956, 3.012, 5.949], [6.589, 1.735, 8.61], [8.534, 3.008, 5.553], [9.867, 3.431, 6.36], [1.88, 2.503, 18.594], [7.01, 8.084, 11.789], [7.341, 9.453, 5.686], [4.901, 6.971, 24.542], [7.293, 8.72, 22.535], [2.094, -0.03, 24.49], [9.23, 7.006, 15.334], [4.572, 1.721, 22.731], [8.71, -0.033, 23.02], [4.9, -0.029, 24.542], [2.044, 8.722, 22.533], [-0.083, 3.498, 14.931], [3.166, 7.052, 17.084], [0.209, 5.246, 18.807], [1.602, 8.819, 20.416], [1.566, 1.819, 20.536], [6.045, 8.72, 24.12], [8.511, 7.312, 20.814], [1.877, 8.503, 16.984], [3.459, 6.971, 23.016], [0.562, 6.998, 20.678], [-0.881, 6.988, 19.14], [5.955, 2.691, 20.12], [5.485, 8.211, 19.766], [4.572, 5.22, 22.73], [2.043, 1.722, 22.533], [-0.348, -0.033, 24.546], [2.043, 5.224, 22.533], [6.134, 7.039, 17.554], [7.342, 3.472, 24.494], [4.073, 6.783, 18.838], [0.797, 5.218, 24.12], [4.901, 3.472, 24.544], [-0.678, 8.719, 22.732], [9.798, 2.99, 17.006], [6.046, 5.22, 24.121], [0.796, 1.718, 24.12], [3.251, 3.294, 20.807], [6.046, 1.72, 24.121], [-0.349, 3.469, 24.548], [2.092, 3.47, 24.488], [6.1, 0.169, 20.484], [3.169, 6.842, 20.736], [7.293, 1.722, 22.536], [4.092, 3.398, 18.955], [8.423, 0.139, 20.862], [2.093, 6.971, 24.492], [8.709, 6.968, 23.021], [3.46, 3.472, 23.016], [2.847, 10.188, 16.544], [8.488, 2.979, 20.824], [0.372, 7.91, 15.755], [1.59, 5.242, 20.516], [-0.679, 5.219, 22.734], [7.829, 1.567, 18.649], [4.275, 1.347, 18.566], [7.897, 5.464, 19.114], [-0.68, 1.719, 22.735], [4.36, 0.985, 16.566], [8.38, 0.211, 16.507], [0.665, 0.044, 20.384], [-0.347, 6.968, 24.545], [0.798, 8.717, 24.119], [8.709, 3.468, 23.021], [4.908, 4.032, 14.495], [7.342, 6.971, 24.495], [7.342, -0.031, 24.493], [3.203, -0.045, 20.873], [4.526, 10.055, 19.428], [3.46, -0.028, 23.017], [7.28, 8.86, 20.448], [4.571, 8.721, 22.73], [5.302, 5.075, 18.632], [7.293, 5.223, 22.535], [1.792, 3.283, 13.938], [6.826, 3.694, 17.315], [5.616, 9.942, 17.363], [0.276, 1.41, 14.863], [0.529, 8.345, 18.543], [8.829, 6.373, 17.183], [3.487, 1.67, 14.788], [1.746, 1.192, 13.95], [3.005, 8.762, 18.907], [7.32, 9.249, 17.014], [7.079, 5.452, 15.722], [2.199, 9.931, 13.521], [0.785, 3.762, 17.843], [3.906, 3.097, 16.842], [9.778, 5.309, 14.532], [8.109, 1.925, 16.678], [6.256, 1.82, 15.978], [7.021, 5.535, 17.631], [3.253, 3.485, 15.123], [1.058, 1.219, 12.228], [1.481, 4.146, 16.214], [8.152, 8.659, 18.58], [7.658, 8.299, 15.564], [10.008, 3.286, 12.415], [7.402, 1.736, 20.334], [-0.04, 5.983, 11.93], [6.496, 3.666, 15.352], [2.811, 5.035, 18.88]]}, "run_times": ["melt and quench of 2 cells with the learned potential PET-MAD, 64 runs (171 atoms): 2,274 to 5,690 s each on 4 vCPUs (AMD EPYC, Intel Xeon).", "r²SCAN relaxation, 128 runs (171 atoms): 137 to 883 s each on 16 vCPUs (AMD EPYC, Intel Xeon).", "HSE06 single point, 3 runs (171 atoms): 1,009 to 1,162 s each on 16 vCPUs (AMD EPYC)."]}